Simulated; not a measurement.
{"series": "Permittivity and gap: Ruddlesden–Popper Srₙ₊₁TiₙO₃ₙ₊₁, as a (001) film at +0.5% biaxial strain", "what_changes": "n", "about": "These values are gathered from the members' own records, and the series may have further members that aren't given here. A pair of members is compared in the methods that have both. The methods disagree on it if two put it in opposite orders, each by more than any stated margin, and it's otherwise too close to tell if one is within that margin. Signs are counted likewise. A percentage is null where the mean size is within the margin. Agreement between methods doesn't show that they're right.", "quantities": [{"quantity": "1000 over the static permittivity normal to the film", "methods_and_checks": [{"for": ["1", "2", "3", "4"], "about": "DFT in VASP at 0 K, in small ordered cells, from structures that the learned potential PET-MAD proposed. Each functional has its own relaxations. A ferroelectric cell's permittivity is that of one frozen domain. So a dopant or strain that makes it more polar can lower it here, and yet raise it at room temperature, by bringing the Curie point nearer. No such permittivity has a check against measurements. Of the checks against measurements that bear on such cells, r²SCAN+rVV10 passed 2 and missed 3, as the members' records say."}, {"for": ["∞, the perovskite"], "about": "DFT in VASP at 0 K, in small ordered cells, from structures that the learned potential PET-MAD proposed. Each functional has its own relaxations. A ferroelectric cell's permittivity is that of one frozen domain. So a dopant or strain that makes it more polar can lower it here, and yet raise it at room temperature, by bringing the Curie point nearer. No such permittivity has a check against measurements. Of the checks against measurements that bear on such cells, r²SCAN+rVV10 passed 2 and missed 3, as the members' records say. Undoped SrTiO₃ is slightly ferroelectric here in r²SCAN+rVV10 and PBEsol, but not in the LDA, so a change that undoes this can raise its permittivity. The real crystal isn't polar even when cold, because of its ions' quantum motion, which is left out here."}]}, {"quantity": "1000 over the mean static permittivity", "methods_and_checks": [{"for": ["1", "2", "3", "4"], "about": "DFT in VASP at 0 K, in small ordered cells, from structures that the learned potential PET-MAD proposed. Each functional has its own relaxations. A ferroelectric cell's permittivity is that of one frozen domain. So a dopant or strain that makes it more polar can lower it here, and yet raise it at room temperature, by bringing the Curie point nearer. No such permittivity has a check against measurements. Of the checks against measurements that bear on such cells, r²SCAN+rVV10 passed 2 and missed 3, as the members' records say."}, {"for": ["∞, the perovskite"], "about": "DFT in VASP at 0 K, in small ordered cells, from structures that the learned potential PET-MAD proposed. Each functional has its own relaxations. A ferroelectric cell's permittivity is that of one frozen domain. So a dopant or strain that makes it more polar can lower it here, and yet raise it at room temperature, by bringing the Curie point nearer. No such permittivity has a check against measurements. Of the checks against measurements that bear on such cells, r²SCAN+rVV10 passed 2 and missed 3, as the members' records say. Undoped SrTiO₃ is slightly ferroelectric here in r²SCAN+rVV10 and PBEsol, but not in the LDA, so a change that undoes this can raise its permittivity. The real crystal isn't polar even when cold, because of its ions' quantum motion, which is left out here."}]}, {"quantity": "the permittivity between fields of ±1 MV/cm normal to the film", "methods_and_checks": ["DFT in VASP at 0 K, in small ordered cells, from structures that the learned potential PET-MAD proposed. Each functional has its own relaxations. Of the checks against measurements that bear on such cells, r²SCAN+rVV10 passed none and missed 1, as the members' records say."], "agreement": {"margin": 5.4, "all methods": {"on_each_pair's_order": {"agree": 10, "disagree": 0}}, "PBEsol against r²SCAN+rVV10": {"on_each_pair's_order": {"agree": 10, "disagree": 0}, "mean_difference": 3.36, "mean_absolute_difference_as_percent_of_the_mean_size": 5.3}}}, {"quantity": "the gap, in eV", "methods_and_checks": ["DFT in VASP at 0 K, in small ordered cells, from structures that the learned potential PET-MAD proposed. Each functional has its own relaxations, but for the hybrids and any G₀W₀, which are on the r²SCAN+rVV10 structures. Of the checks against measurements that bear on such cells, HSE06 passed 1 and missed none, as the members' records say."]}]}